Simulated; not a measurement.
{"formula": "MgSnN2", "space_group": "I-42d", "property": "electronic permittivity and Born charges", "method": {"name": "HSE06 perturbation theory, with the ions held, on the structure from r²SCAN", "program": "dft", "known_error": "In our tests of HSE06 on 19 crystals without moments, the electronic permittivity was typically 2% from the measured one, and at worst 35% too low."}, "notes": ["Those differ slightly, which adds to the error of any difference between the runs, and can by itself fail a check.", "The indices and the reflectance, at normal incidence, hold well below the gap and above the vibrations, and the polarisability is by Clausius and Mossotti's relation. A single permittivity is a mean over directions, and the single index and the reflectance follow from the mean electronic permittivity. The principal indices are listed lowest first, and the birefringence is their spread.", "Tensors have x along a and y in the plane of a and b, and a Born tensor is that of the atom at its site's listed position, with a row for each direction of the field.", "The structure's stability wasn't tested in HSE06.", "The values leave out spin–orbit coupling.", "The remaining notes are on the crystal's structure and ground state.", "The gap in r²SCAN is typically 20 to 30% too narrow, by our tests."], "caution": "Some of these results are doubtful; see the notes after them.", "structure": {"cell": {"a": 4.83, "c": 9.564}, "sites": [["Mg", "4a", 0, 0, 0], ["Sn", "4b", 0, 0, 0.5], ["N", "8d", 0.254, 0.25, 0.125]], "relaxed_in": "r²SCAN", "starting_structure": "a calculated one from the Open Quantum Materials Database"}, "values": {"electronic_permittivity": 5.29, "refractive_index": 2.3, "principal_refractive_indices": [2.275, 2.275, 2.351], "birefringence": 0.076, "reflectance_below_the_gap": 0.155, "electronic_polarisability_Å3_per_formula_unit": 7.84, "electronic_permittivity_tensor": [[5.18, 0, 0], [0, 5.18, 0], [0, 0, 5.53]], "born_charges_e": [{"site": "Mg", "mean": 1.9, "tensor": [[1.99, 0.24, 0], [-0.24, 1.99, 0], [0, 0, 1.72]]}, {"site": "Sn", "mean": 3.23, "tensor": [[3.05, -0.56, 0], [0.56, 3.05, 0], [0, 0, 3.58]]}, {"site": "N", "mean": -2.56, "tensor": [[-2.39, 0, 0], [0, -2.65, 0.43], [0, 0.37, -2.65]]}]}, "ground_state": {"method": "r²SCAN", "program": "dft", "energy_above_hull_meV_per_atom": 21, "magnetic_order": "none"}, "notes_on_the_results": {"notes": ["The field's k-mesh was a little too coarse. So HSE06's response is corrected by two thirds of the change that r²SCAN shows from that mesh to a converged one, since HSE06's electronic permittivity changed by about that share in our tests. Uncorrected, the mean electronic permittivity is 5.20.", "Where the gap without exact exchange is narrow or closed, as it is here, HSE06's electronic permittivity can be far off.", "The remaining notes are on the crystal's structure and ground state.", "The crystal lies 21 meV per atom above another structure of this formula, one from the Materials Project in space group Pna2_1."]}, "run_times": {"this_property": ["HSE06 single point (8 atoms, 75 k-points): 12 s on 16 vCPUs (AMD EPYC).", "HSE06 DFPT permittivity and Born charges with their ground state (8 atoms, 75 k-points): 5.5 min on 16 vCPUs (AMD EPYC).", "r²SCAN DFPT permittivity and Born charges with their ground state (8 atoms, 75 k-points): 61 s on 4 vCPUs (AMD EPYC).", "r²SCAN DFPT permittivity and Born charges with their ground state (8 atoms, 200 k-points, further k-points of its own for the field's response): 23 s on 16 vCPUs (AMD EPYC).", "Together these used 1.7 vCPU-hours."]}}